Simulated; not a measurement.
{"formula": "Cs2AgAmBr6", "space_group": "Fm-3m", "property": "refractive index and optical absorption", "method": {"name": "r²SCAN+rVV10 by independent particles, moved to HSE06's gap, without excitons, local fields, phonons or spin–orbit coupling", "program": "dft", "known_error": "We have no test on magnets, and in our tests on 54 other crystals with direct gaps over 1.2 eV, it missed the refractive index measured below the gap by 3% on average."}, "notes": ["Spin–orbit coupling, which is left out, splits a partly filled f shell, and may change the gap and this spectrum markedly.", "The onsets share the error of HSE06's gap. We have no test on such magnets, and in our tests on four magnetic dioxides of actinides HSE06 missed the measured gap by 0.3 eV on average.", "The remaining notes are on the crystal's structure and ground state.", "Nearly all the compounds of Am from which the hull is built are copies of like elements' compounds, so a missing competing phase is likelier than usual.", "A partly filled 5f shell has several states in r²SCAN, and a calculation can end in one that is up to 0.1 eV per atom above the lowest, with another gap and another ranking of the magnetic orders. In our tests against measurement, r²SCAN bound trivalent americium too weakly, by about 0.8 eV for each Am atom, and tetravalent by 0.4. So it can make americium divalent where it really isn't.", "The ground state's moments on americium are the spins alone, without the orbital moments that spin–orbit coupling brings. In trivalent americium, the usual kind, the orbital moment cancels the spin, so americium may really have no moment.", "r²SCAN puts the filled 5f levels of americium too high and the empty ones too low, so the real gap may be much wider than r²SCAN's, as it was by 1.5 to 2 eV in our tests of three dioxides.", "r²SCAN+rVV10 can choose the wrong magnetic order, or give one to a crystal that really has none."], "caution": "Some of these results are doubtful; see the notes after them.", "values": {"refractive_index_at_long_wavelengths": 1.88, "electronic_permittivity": 3.54, "refractive_index_at_589_nm": 2.15, "abbe_number": null, "onset_of_direct_absorption_at_1_per_μm_eV": 2.12, "onset_above_band_gap_eV": 0.14, "onset_of_direct_absorption_at_10_per_μm_eV": 3.02, "direct_absorption_at_589_nm_per_μm": 0.57, "efficiency_of_an_ideal_solar_cell_0.5_μm_thick_by_direct_absorption_percent": 18.1}, "structure": {"cell": {"a": 11.264}, "sites": [["Cs", "8c", 0.25, 0.25, 0.25], ["Ag", "4a", 0, 0, 0], ["Am", "4b", 0.5, 0.5, 0.5], ["Br", "24e", 0.2482, 0, 0]], "relaxed_in": "r²SCAN+rVV10", "starting_structure": "a guess, made by putting other elements into another crystal's structure, with its cell estimated from like compounds, by learned potentials and a fit to DFT's volumes"}, "ground_state": {"method": "r²SCAN+rVV10", "program": "dft", "energy_above_hull_meV_per_atom": 5, "magnetic_order": "antiferromagnetic"}, "notes_on_the_results": {"notes": ["Every transition is moved up by 1.73 eV, which makes the least direct gap 2.01 eV, as in HSE06. The band gap in HSE06 is 1.98 eV, and without phonons nothing is absorbed between the two.", "The transition across r²SCAN+rVV10's least direct gap is forbidden or nearly so: its Kane energy 2|p|²/m is under 0.01 eV. No transition at that point up to 3.0 eV higher has a mean Kane energy of 1 eV.", "The polarisations' onsets lie close together: their spread, from where one reaches 1 per μm to where all do, is 0.04 eV.", "Up to 9 eV, the mean ε₂, smoothed by 0.1 eV, has peaks of 1.1 at 2.3 eV, 1.8 at 3.2 eV, 2.1 at 6.4 eV and 3.5 at 7.7 eV.", "Light of 589 nm lies above the direct gap, so the index there is the real part of a complex one, which we haven't tested and which can change fast with the wavelength. The mean index doesn't rise from 656 nm to 486, where it is 2.00 and 1.80, so it has no Abbe number.", "Sunlight (AM1.5G) offers 15.1 mA/cm² above the band gap of 1.98 eV, of which a film 500 nm thick on a mirror, with no reflection at its front, absorbs 11.7. With only the radiative loss of a perfect absorber with that gap, a film's efficiency would be 18.1%. That is as uncertain as the absorption near the edge.", "The shift exceeds the gap that it corrects, so the strength of the absorption near the edge is uncertain. Where that absorption is strong, the index is uncertain too, even at long wavelengths. In a magnet one shift for all transitions is crude, and those within an ion's own shell, which colour many such crystals, are missing. Its magnetic order, with its orbitals, has less symmetry than the given structure, and so adds to any difference between polarisations. Domains, or warmth, would average that part out. With Am, spin–orbit coupling could lower the edge by anything from almost nothing to about 1.2 eV, and no value from this spectrum is corrected for that. If p, d or f levels of Am form a band edge, spin–orbit coupling mixes them, which can brighten a weak or forbidden transition, though not one that parity forbids. r²SCAN+rVV10 misplaces the f levels of Am, so the transitions from or to them are unreliable.", "The order of its spins splits polarisations that the given structure makes alike, so the spread of the onsets is unsure, and the birefringence may owe something to that order.", "The remaining notes are on the crystal's structure and ground state.", "In its magnetic order, a distortion strains the crystal by up to 1.1% and shifts atoms by up to 0.03 Å, which is averaged out in the structure that is given.", "The ground state's band edges weren't searched for again with spin–orbit coupling, so its gap with that may be too wide."]}, "run_times": {"this_property": ["HSE06 single point with band energies, 2 runs (40 atoms, 4 k-points, bands at 4 k-points, spin-polarised): 33 to 34 min each on 32 vCPUs (AMD EPYC).", "PBEsol+U single point, 2 runs (40 atoms, 4 k-points, spin-polarised): 80 s to 2.8 min each on 4 vCPUs (Intel Xeon).", "PBEsol+U search for the lowest filling of the orbitals (40 atoms, 4 k-points, spin-polarised, light settings): 4.5 min on 16 vCPUs (Intel Xeon).", "r²SCAN+rVV10 single point with independent-particle optics (40 atoms, 36 k-points, 289 empty bands, k·p interpolation between the k-points, spin-polarised): 78 min on 32 vCPUs (AMD EPYC).", "r²SCAN+rVV10 single point with independent-particle optics (40 atoms, 36 k-points, 1 k-point for the optics, 101 empty bands, spin-polarised): 5.3 min on 16 vCPUs (Intel Xeon).", "Together these used 81 vCPU-hours."]}}